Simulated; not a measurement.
{"formula": "CaFeSi2O6", "space_group": "C2/c", "property": "the elastic constants, and the bulk, shear and Young's moduli", "method": {"name": "small strains, starting from the crystal as relaxed in rVV10", "program": "VASP 6.6.1", "run_in": "rVV10", "as_run": ["VASP strained the relaxed crystal, in rVV10."], "in_general": "The cell is strained slightly along each independent direction, its atoms are relaxed, and the elastic constants are read from the stresses, in the ground state's own method and magnetic order. The moduli are Hill's means for a dense polycrystal at 0 K. They say how a perfect crystal gives at first, and nothing of when it yields or breaks. Our DFT code, VASP or ABINIT gives the forces and stresses, and our own scripts fit the constants to them. Outside our DFT code they also relax the atoms, and they correct VASP's stress for its cutoff."}, "notes": ["VASP strained the relaxed crystal, in rVV10."], "values": {"bulk_modulus_in_GPa": 120, "shear_modulus_in_GPa": 58, "Young's_modulus_in_GPa": 150}, "structure": {"cell": {"a": 10.019, "b": 8.938, "c": 5.234, "beta": 103.42}, "sites": [["Ca", "4e", 0, 0.1954, 0.25], ["Fe", "4e", 0, 0.5818, 0.25], ["Si", "8f", 0.2106, 0.0966, 0.7676], ["O", "8f", 0.123, 0.4043, 0.1558], ["O", "8f", 0.1339, 0.2512, 0.6691], ["O", "8f", 0.1484, 0.025, 0.0156]], "relaxed_in": "rVV10", "starting_structure": "a measured one from the Crystallography Open Database"}, "notes_on_the_results": {"notes": ["Elastic constants in GPa (atoms relaxed under strains of about 1%, x along a and y in the plane of a and b): C₁₁ = 227, C₁₂ = 93.1, C₁₃ = 69.5, C₂₂ = 170, C₂₃ = 70.4, C₃₃ = 239, C₄₄ = 52.4, C₅₅ = 47.9, C₆₆ = 65.2, C₁₅ = 13.9, C₂₅ = 6.3, C₃₅ = 19.3, C₄₆ = −6.5.", "A polycrystal, by Hill's mean: bulk modulus 120 GPa, shear modulus 58.1 GPa, Young's modulus 150 GPa, Poisson's ratio 0.29."]}, "run_times": {"this_calculation": ["The learned potential PET-OMat, finite-difference Hessian to precondition DFT's relaxation, 9 runs (20 atoms): 11 to 15 s each on 4 vCPUs (AMD EPYC), summing to 1.9 min.", "VASP, rVV10 relaxation in a fixed cell for the elastic constants, 9 runs (20 atoms, 704 k-points, spin-polarised): from 30 min (2 steps) to 6.1 h (5 steps) on 32 vCPUs (AMD EPYC), summing to 19 h.", "VASP, rVV10 single point for the elastic constants (20 atoms, 704 k-points, spin-polarised): 16 min on 32 vCPUs (AMD EPYC).", "Together these used 611 vCPU-hours."]}}